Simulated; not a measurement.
{"formula": "Sr2Sb", "space_group": "I4/mmm", "property": "surface energy and work function", "of": {"face": "(0 0 1)", "termination": "Sr, with Sb at 0.76 Å beneath it as cut"}, "method": {"name": "r²SCAN+rVV10 on a slab", "program": "dft", "known_error": "In our r²SCAN tests, work functions were 0.2 eV too low on average and up to 0.7 (37 faces of 16 crystals), and five elements' mean surface energies within 21% of measurement; compounds' are untested."}, "notes": ["The surface stress is rough: in our test on one face of a metal, it went from 0.8 to 1.9 N/m with the mesh and the thickness.", "The cut breaks 8.0 Sr–Sb (3.32 Å) bonds per nm², for the two new faces together.", "The slab is bare and stoichiometric. A learned potential (PET-OMat) chose its cut and starting positions, from which r²SCAN+rVV10 relaxed it. A reconstruction may have been missed, and no other thickness was tried.", "The values leave out spin–orbit coupling."], "structure": {"cell": {"a": 5.008, "c": 17.744}, "sites": [["Sr", "4c", 0, 0.5, 0], ["Sr", "4e", 0, 0, 0.1779], ["Sb", "4e", 0, 0, 0.3652]], "relaxed_in": "r²SCAN+rVV10", "starting_structure": "a calculated one from the Materials Project", "slab": {"atoms": 12, "thickness_A": 17.7, "surface_cell": {"a": 5.01, "b": 5.01, "gamma": 90.0}}}, "values": {"surface_energy_J_per_m2": 0.56, "work_function_eV": 1.91, "tensile_surface_stress_averaged_over_directions_N_per_m": 0.8, "outer_atoms_move_out_from_slab_middle_A": {"Sr": -0.09}}, "ground_state": {"method": "r²SCAN+rVV10", "program": "dft", "energy_above_hull_meV_per_atom": 30, "magnetic_order": "none"}, "run_times": {"this_property": ["The learned potential PET-OMat, first guess at the structure, which DFT may not use (6 atoms): 8 s on 4 vCPUs (Intel Xeon).", "The learned potential PET-OMat, screening and relaxations of candidate slabs, 4 runs (at most 112 atoms): from 23 s (1 face) to 1.9 min (12 faces) on 16 vCPUs, summing to 3.9 min.", "r²SCAN+rVV10 relaxation in a fixed cell, 5 runs (cell with vacuum): from 12 s (12 atoms, 64 k-points, 4 steps) to 2.0 min (48 atoms, 16 k-points, 5 steps) on 16 vCPUs (AMD EPYC), summing to 6.6 min.", "r²SCAN+rVV10 single point, 6 runs: from 12 s (12 atoms, 121 k-points, cell with vacuum) to 2.2 min (24 atoms, 55 k-points, cell with vacuum) on 16 vCPUs (AMD EPYC), summing to 6.0 min.", "r²SCAN+rVV10 single point, 4 runs: from 39 s (6 atoms, 968 k-points) to 2.1 min (6 atoms, 924 k-points) on 4 vCPUs, summing to 5.2 min.", "Together these used 4.7 vCPU-hours.", "These runs were for 5 cuts of its faces together."]}}